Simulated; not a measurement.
{"formula": "BaPt4In6", "space_group": "P-6m2", "property": "plasma frequency and Fermi velocity", "method": {"name": "r²SCAN", "program": "The DFT code and BoltzTraP2 26.3.1", "known_error": "In our tests on 28 metals, its plasma frequencies missed the measured ones by 13% in the median and were mostly too high, most of all in the magnets Fe and FeSn, at 1.7 and 2.6 times the measured."}, "notes": ["BoltzTraP2 interpolated the bands from 209 irreducible k-points. The sums over the Fermi surface are at 300 K, without spin–orbit coupling. The plasma frequency is Drude's, unscreened. All electrons are taken to have one mean free path λ, which isn't calculated. Correlations that make electrons heavier are left out."], "values": {"plasma_frequency_eV": 4.76, "rms_fermi_velocity_1e5_m_per_s": 7.36, "resistivity_times_mean_free_path_1e-16_ohm_m2": 17.2, "lowest_plasma_frequency_eV": 3.51, "highest_plasma_frequency_eV": 6.57, "resistivity_times_mean_free_path_along_best_axis_1e-16_ohm_m2": 9.73, "resistivity_times_mean_free_path_along_worst_axis_1e-16_ohm_m2": 27.8}, "structure": {"cell": {"a": 7.855, "c": 4.429}, "sites": [["Ba", "1a", 0, 0, 0], ["Pt", "1c", "1/3", "2/3", 0], ["Pt", "3k", 0.7899, 0.2101, 0.5], ["In", "3j", 0.534, 0.466, 0], ["In", "3k", 0.197, 0.803, 0.5]], "relaxed_in": "r²SCAN", "starting_structure": "a calculated one from the Alexandria database"}, "ground_state": {"method": "r²SCAN", "program": "dft", "energy_above_hull_meV_per_atom": 0, "magnetic_order": "none"}, "notes_on_the_results": {"notes": ["The plasma frequency is 3.51 eV in the ab plane and 6.57 along c, with a root mean square of 4.76. On their own k-mesh, these sums have 0.34 states per eV and atom at the Fermi level.", "The resistivity times λ is 27.8 × 10⁻¹⁶ Ω m² in the ab plane and 9.73 along c, with a harmonic mean of 17.2."]}, "run_times": {"this_property": ["r²SCAN single point with band energies (11 atoms, 225 k-points, bands at 42 k-points): 31 s on 4 vCPUs (AMD EPYC).", "r²SCAN single point with band energies, 4 runs (11 atoms, 225 k-points): from 16 s (bands at 96 k-points) to 58 s (bands at 320 k-points) on 16 vCPUs (AMD EPYC), summing to 2.0 min.", "BoltzTraP2, band interpolation and Boltzmann transport, 3 runs (11 atoms, 6 bands): from 8 s (96 irreducible k-points) to 9 s (42 irreducible k-points) on 4 vCPUs (AMD EPYC), summing to 25 s.", "Together these used 37 vCPU-minutes."]}}